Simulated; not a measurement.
{"formula": "Sr2Ca2Sb2O", "space_group": "I4/mmm", "property": "dielectric response", "method": {"name": "r²SCAN perturbation theory for the field, and r²SCAN+rVV10 finite displacements for the vibrations, at 0 K", "program": "dft", "known_error": "In our tests against measurements, in r²SCAN, electronic permittivities of main-group and closed-shell compounds were typically 4% too high (65 crystals), and static ones under 20 were 4% off (85, mostly measured at room temperature)."}, "notes": ["In our tests on crystals that have gaps under 1.5 eV and no Pb or Bi, the electronic permittivity was up to 40% off.", "The indices and the reflectance, at normal incidence, hold well below the gap and above the vibrations, and the polarisability is by Clausius and Mossotti's relation. A single permittivity is a mean over directions, and the single index and the reflectance follow from the mean electronic permittivity. The principal indices are listed lowest first, and the birefringence is their spread.", "Tensors have x along a and y in the plane of a and b, and a Born tensor is that of the atom at its site's listed position, with a row for each direction of the field.", "The listed frequencies are harmonic, at Γ and transverse, with each degenerate set given once. Stability away from Γ wasn't calculated.", "The values leave out spin–orbit coupling.", "The remaining notes are on the crystal's structure and ground state.", "Without spin–orbit coupling, a narrow gap in r²SCAN+rVV10 of a compound of Sb, Te, Hg or Tl can be too wide as well as too narrow.", "With spin–orbit coupling a gap in r²SCAN+rVV10 is usually too narrow, so it needn't be nearer the real one than the gap without."], "caution": "Some of these results are doubtful; see the notes after them.", "values": {"static_permittivity": 17.1, "electronic_permittivity": 7.4, "ionic_permittivity": 9.74, "refractive_index": 2.72, "principal_refractive_indices": [2.637, 2.761, 2.761], "birefringence": 0.124, "reflectance_below_the_gap": 0.214, "electronic_polarisability_Å3_per_formula_unit": 31.2, "static_permittivity_tensor": [[16.2, 0, 0], [0, 16.2, 0], [0, 0, 19.1]], "electronic_permittivity_tensor": [[7.62, 0, 0], [0, 7.62, 0], [0, 0, 6.95]], "born_charges_e": [{"site": "Sr", "mean": 2.35, "tensor": [[2.43, 0, 0], [0, 2.43, 0], [0, 0, 2.19]]}, {"site": "Ca", "mean": 2.24, "tensor": [[2.65, 0, 0], [0, 1.95, 0], [0, 0, 2.11]]}, {"site": "Sb", "mean": -3.03, "tensor": [[-3.07, 0, 0], [0, -3.07, 0], [0, 0, -2.94]]}, {"site": "O", "mean": -3.11, "tensor": [[-3.31, 0, 0], [0, -3.31, 0], [0, 0, -2.71]]}], "infrared_active_frequencies_cm-1": [99, 116, 138, 156, 238, 299, 300], "permittivity_that_each_adds": [3.48, 2.12, 1.9, 0.06, 0.07, 0.5, 1.6], "other_optical_frequencies_cm-1": [74, 118, 122, 126, 161], "highest_polar_longitudinal_frequency_cm-1": 350}, "structure": {"cell": {"a": 4.767, "c": 16.871}, "sites": [["Sr", "4e", 0, 0, 0.1654], ["Ca", "4c", 0, 0.5, 0], ["Sb", "4e", 0, 0, 0.3664], ["O", "2a", 0, 0, 0]], "relaxed_in": "r²SCAN+rVV10", "starting_structure": "a calculated one, made by putting other elements into a structure from the Materials Project or the Crystallography Open Database and relaxing it with the learned potential PET-OMat"}, "ground_state": {"method": "r²SCAN+rVV10", "program": "dft", "energy_above_hull_meV_per_atom": 0, "magnetic_order": "none"}, "notes_on_the_results": {"notes": ["The least direct gap is only 1.25 eV in r²SCAN+rVV10, whose gaps are usually too narrow, so the electronic permittivity and the figures that grow with it may be too large. In our tests r²SCAN's ε∞ was 7% above measurement in GaAs, but 29% in Cu₂O, whose band edge has d states.", "Of the 9.74 that the ions add to the mean permittivity, 3.48 comes from the vibration at 99 cm⁻¹ (kinetic energy 61% Sr, 24% Sb and 14% O), 2.12 from that at 116 cm⁻¹ (65% Sr and 27% Sb) and 1.90 from that at 138 cm⁻¹ (71% Ca and 25% Sb). The polar vibrations' mean frequency, weighted by what each adds and taken over inverse squares, is 123 cm⁻¹.", "The lowest optical vibration's kinetic energy is 61% Sb and 39% Sr, and the highest one's 92% O.", "The structure's symmetry forbids piezoelectricity."]}, "run_times": {"this_property": ["r²SCAN+rVV10 finite-difference Γ-point phonons with their ground state (7 atoms, 147 k-points): 38 s on 16 vCPUs (AMD EPYC).", "r²SCAN DFPT permittivity and Born charges with their ground state (7 atoms, 147 k-points, 1,176-point k-mesh for the density and further k-points of its own for the field's response): 1.7 min on 16 vCPUs (Intel Xeon).", "Together these used 38 vCPU-minutes."]}}